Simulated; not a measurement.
{"formula": "NaCa3IrO6", "space_group": "R-3c", "property": "band gap", "method": {"name": "HSE06, without phonons or spin–orbit coupling", "program": "The DFT code (and the DFT code for the ground state's spin–orbit coupling)", "known_error": "In our one test on a magnet of a 4d or 5d metal HSE06's gap was about 2 eV wider than the measured one, and in 44 magnetic insulators of 3d metals it missed by 0.7 eV on average."}, "notes": ["Whether the gap is direct is judged in the zone of the magnetic cell, which is twice as large as the crystal's primitive cell and folds its bands.", "Spin–orbit coupling, which is left out, may change this gap.", "An atomic sphere holds only a third to three quarters of a 4d or 5d ion's spin.", "The remaining notes are on the crystal's structure and ground state.", "The magnetic orders were compared without spin–orbit coupling, which is strong on Ir, and can change which is lowest.", "r²SCAN can choose the wrong magnetic order, or give one to a crystal that really has none."], "caution": "Some of these results are doubtful; see the notes after them.", "structure": {"cell": {"a": 9.233, "c": 11.125}, "sites": [["Na", "6a", 0, 0, 0.25], ["Ca", "18e", 0.3552, 0, 0.25], ["Ir", "6b", 0, 0, 0], ["O", "36f", 0.0316, 0.1903, 0.3996]], "relaxed_in": "r²SCAN", "starting_structure": "a calculated one from the Materials Project"}, "values": {"band_gap_eV": 1.41, "gap_type": "indirect, but nearly direct", "least_direct_gap_eV": 1.42, "band_gap_with_spin_orbit_eV": null, "sizes_of_the_largest_moments_within_atomic_spheres_μB": {"Ir": 0.89, "O": 0.17}}, "ground_state": {"method": "r²SCAN", "program": "The DFT code, and the DFT code for spin–orbit coupling, in r²SCAN's locally collinear form", "energy_above_hull_meV_per_atom": 0, "band_gap_eV": 0.28, "band_gap_with_spin_orbit_eV": 0.35, "magnetic_order": "antiferromagnetic"}, "notes_on_the_results": {"notes": ["HSE06 can hold up moments and open a false gap in a compound of a 4d or 5d metal that is really a metal, as many ruthenates and molybdates are.", "HSE06 with spin–orbit coupling isn't set up here for magnets. The change that the coupling makes in r²SCAN would leave a gap of 1.47 eV, but what it does to this partly filled shell there needn't hold in HSE06.", "The remaining notes are on the crystal's structure and ground state.", "In its magnetic order, a distortion strains the crystal by up to 1.1% and shifts atoms by up to 0.05 Å, which is averaged out in the structure that is given.", "By the formula's charges, its Ir has four 5d electrons, and in an octahedron spin–orbit coupling usually leaves such an ion with no moment (J = 0). So the real crystal may well have no moments on Ir, and no order of them. In our tests K₂OsBr₆ and Ba₂YIrO₆ kept their moments even with the coupling, though both are really non-magnetic (Warzanowski et al., doi:10.1103/PhysRevB.108.125120, 2023; and Hammerath et al., arXiv:1707.06027, 2017).", "The two runs' gaps are 0.35 eV with the coupling and 0.29 eV without it. The gap with the coupling is given as it stands, so its difference from the ground state's own gap includes the change of PAW data. With the coupling, single spins ended up to 49° from their starting order and axis, so its changes include that.", "With spin–orbit coupling, Ir's spin density can point many ways within each atom, and r²SCAN has no unique form for that. The run with it takes the locally collinear form, which follows the spin's direction at each point. The gap and Ir's spin can depend strongly on that choice, and on the code. The projected form, which is the DFT code's default and takes only the spin along one axis, tends to give narrower gaps, and the multicollinear form wider ones. None is known to be the most accurate."]}, "run_times": {"this_property": ["HSE06 single point with band energies, 2 runs (44 atoms, 16 k-points, spin-polarised): 2.6 min (bands at 5 k-points) and 4.7 min (bands at 6 k-points) on 32 vCPUs (Intel Xeon)."]}}